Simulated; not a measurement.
{"formula": "CsPdAlF6", "space_group": "Pnma", "property": "dielectric response", "method": {"name": "r²SCAN finite displacements for the vibrations and the Born charges, by forces and Berry phases, and HSE06 perturbation theory for the electronic permittivity, at 0 K, in its magnetic order", "program": "dft", "known_error": "In our tests of this method on magnetic insulators in which HSE06 gave a value, most of them with a U, the electronic permittivity was typically 5% from the measured one (12 crystals, whose mean errors reached 10%), and the static one typically 7% (15, many measured at room temperature, whose mean errors reached 21%), but no tested crystal had a moment on a 4d or 5d metal."}, "notes": ["Perturbation theory here doesn't take r²SCAN with spin, so the electronic permittivity is HSE06's, on the same structure.", "The indices and the reflectance, at normal incidence, hold well below the gap and above the vibrations, and the polarisability is by Clausius and Mossotti's relation. A single permittivity is a mean over directions, and the single index and the reflectance follow from the mean electronic permittivity. The principal indices are listed lowest first, and the birefringence is their spread.", "Tensors have x along a and y in the plane of a and b, and a Born tensor is that of the atom at its site's listed position, with a row for each direction of the field. An element's sites are numbered in the structure's order.", "The listed frequencies are harmonic, at Γ and transverse, with each degenerate set given once. Stability away from Γ wasn't calculated.", "The remaining notes are on the crystal's structure and ground state.", "r²SCAN can choose the wrong magnetic order, or give one to a crystal that really has none."], "caution": "Some of these results are doubtful; see the notes after them.", "values": {"static_permittivity": 6.83, "electronic_permittivity": 2.3, "ionic_permittivity": 4.52, "refractive_index": 1.52, "principal_refractive_indices": [1.495, 1.506, 1.553], "birefringence": 0.058, "reflectance_below_the_gap": 0.042, "electronic_polarisability_Å3_per_formula_unit": 10.0, "static_permittivity_tensor": [[6.48, 0, 0], [0, 7.68, 0], [0, 0, 6.33]], "electronic_permittivity_tensor": [[2.41, 0, 0], [0, 2.27, 0], [0, 0, 2.23]], "born_charges_e": [{"site": "Cs", "mean": 1.33, "tensor": [[1.28, 0, 0], [0, 1.38, 0], [0, 0, 1.34]]}, {"site": "Pd", "mean": 2.23, "tensor": [[2.49, 0, 0.28], [0, 2.25, 0], [-0.03, 0, 1.93]]}, {"site": "Al", "mean": 3.14, "tensor": [[3.06, 0, 0], [0, 2.95, -0.54], [0.01, 0.02, 3.4]]}, {"site": "F1", "mean": -1.14, "tensor": [[-0.79, 0, 0], [0, -1.7, 0], [0, 0, -0.94]]}, {"site": "F2", "mean": -1.16, "tensor": [[-1.89, 0, 0], [0, -0.61, 0], [0, 0, -0.97]]}, {"site": "F3", "mean": -1.1, "tensor": [[-1.04, -0.13, 0.3], [-0.17, -1.07, 0.37], [0.34, 0.26, -1.19]]}, {"site": "F4", "mean": -1.1, "tensor": [[-1.04, -0.13, -0.3], [-0.17, -1.07, -0.37], [-0.35, -0.26, -1.19]]}], "infrared_active_frequencies_cm-1": [50, 56, 56, 58, 61, 95, 112, 133, 133, 135, 136, 146, 163, 171, 208, 211, 216, 223, 232, 237, 254, 260, 266, 306, 311, 330, 332, 377, 385, 394, 397, 399, 401, 419, 425, 579, 584, 584, 585, 586, 592, 633, 646, 676], "permittivity_that_each_adds": [1.19, 0.02, 0.63, 0.0, 0.63, 0.0, 0.02, 0.0, 0.0, 0.0, 0.01, 0.25, 0.3, 0.08, 0.0, 0.02, 0.0, 0.0, 0.0, 0.03, 0.0, 0.04, 0.0, 0.09, 0.1, 0.0, 0.14, 0.0, 0.25, 0.0, 0.0, 0.02, 0.2, 0.0, 0.01, 0.05, 0.17, 0.0, 0.17, 0.0, 0.03, 0.0, 0.07, 0.0], "other_optical_frequencies_cm-1": [9, 33, 43, 49, 49, 53, 54, 60, 67, 74, 84, 90, 91, 96, 100, 104, 107, 116, 118, 136, 139, 148, 149, 153, 181, 187, 195, 200, 248, 249, 251, 264, 279, 298, 304, 307, 315, 326, 332, 334, 344, 345, 361, 365, 368, 379, 400, 403, 410, 415, 427, 443, 453, 482, 553, 560, 583, 592, 639, 644, 646], "highest_polar_longitudinal_frequency_cm-1": 688}, "structure": {"cell": {"a": 7.562, "b": 7.18, "c": 10.208}, "sites": [["Cs", "4c", 0.0009, 0.25, 0.3578], ["Pd", "4c", 0.2491, 0.25, 0.7496], ["Al", "4a", 0, 0, 0], ["F", "4c", 0.0008, 0.25, 0.0222], ["F", "4c", 0.4989, 0.25, 0.8482], ["F", "8d", 0.1676, 0.0172, 0.8754], ["F", "8d", 0.1696, 0.518, 0.1231]], "relaxed_in": "r²SCAN", "starting_structure": "a calculated one from the Materials Project"}, "ground_state": {"method": "r²SCAN", "program": "dft", "energy_above_hull_meV_per_atom": 0, "magnetic_order": "antiferromagnetic"}, "notes_on_the_results": {"notes": ["Of the 4.52 that the ions add to the mean permittivity, 1.19 comes from the vibration at 50 cm⁻¹ (kinetic energy 64% Cs, 19% F and 14% Pd), 0.63 from that at 61 cm⁻¹ (63% Cs, 18% F and 15% Pd) and 0.63 from that at 56 cm⁻¹ (65% Cs, 20% Pd and 13% F). The polar vibrations' mean frequency, weighted by what each adds and taken over inverse squares, is 72 cm⁻¹.", "The lowest optical vibration's kinetic energy is 47% F, 28% Cs and 25% Pd, and the highest one's 55% Al and 44% F.", "The lowest frequency is too near zero to tell whether the crystal would distort, since for such a vibration a real one under 20 cm⁻¹ can't be told from an imaginary one.", "The structure's symmetry forbids piezoelectricity.", "For comparison, the crystal was relaxed again and calculated wholly in PBEsol, with a U of 3.5 eV on Pd. Its volume there is 0.3% smaller, and its space group is Imma. Its gap on the k-mesh is then 2.44 eV. That gives a mean electronic permittivity of 2.55 and a static one of 8.37, with the lowest vibration at 35 cm⁻¹. That relaxation, and any run in PBEsol with phonons or Berry phases, count in this record's times, but not in its values.", "The remaining notes are on the crystal's structure and ground state.", "The crystal's structure is within 0.1 Å of space group Imma.", "Without a U, the gap in r²SCAN of a compound with moments on an open d shell can be several times too narrow."]}, "run_times": {"this_property": ["r²SCAN finite-difference Γ-point phonons with their ground state (36 atoms, 36 k-points, spin-polarised): 42 min on 16 vCPUs (Intel Xeon).", "r²SCAN single point with Berry-phase polarisation, 32 runs (36 atoms, 48 k-points, spin-polarised): 23 s to 1.7 min each on 16 vCPUs, summing to 32 min.", "HSE06 single point (36 atoms, 8 k-points, spin-polarised): 92 s on 16 vCPUs (Intel Xeon).", "HSE06 DFPT permittivity and Born charges with their ground state (36 atoms, 8 k-points, further k-points of its own for the field's response, spin-polarised): 9.4 min on 32 vCPUs (Intel Xeon).", "PBEsol+U single point, 2 runs (spin-polarised): 11 s (18 atoms, 144 k-points) and 13 s (36 atoms, 24 k-points) on 16 vCPUs (AMD EPYC).", "PBEsol+U relaxation, 2 runs (36 atoms, spin-polarised): 32 s (72 k-points, 2 steps) and 47 s (24 k-points, 10 steps) on 16 vCPUs (AMD EPYC).", "PBEsol+U single point with band energies, 2 runs (18 atoms, 144 k-points, spin-polarised): 17 s (bands at 78 k-points) and 20 s (bands at 52 k-points) on 16 vCPUs (AMD EPYC).", "PBEsol+U DFPT Γ-point phonons, permittivity and Born charges with their ground state (18 atoms, 72 k-points, further k-points of its own for the field's response, spin-polarised): 71 s on 16 vCPUs (AMD EPYC).", "Together these used 26 vCPU-hours."]}}